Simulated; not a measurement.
{"formula": "Sc4SiTe2Se", "space_group": "P2/m", "property": "plasma frequency and Fermi velocity", "method": {"name": "r²SCAN", "program": "The DFT code and BoltzTraP2 26.3.1", "known_error": "In our tests on 28 metals, its plasma frequencies missed the measured ones by 13% in the median and were mostly too high, most of all in the magnets Fe and FeSn, at 1.7 and 2.6 times the measured."}, "notes": ["BoltzTraP2 interpolated the bands from 2322 irreducible k-points. The sums over the Fermi surface are at 300 K, without spin–orbit coupling. The plasma frequency is Drude's, unscreened. All electrons are taken to have one mean free path λ, which isn't calculated. Correlations that make electrons heavier are left out."], "structure": {"cell": {"a": 6.919, "b": 3.982, "c": 7.053, "beta": 108.96}, "sites": [["Sc", "2m", 0.2485, 0, 0.7843], ["Sc", "2n", 0.2281, 0.5, 0.2146], ["Si", "1a", 0, 0, 0], ["Te", "1f", 0, 0.5, 0.5], ["Te", "1g", 0.5, 0, 0.5], ["Se", "1e", 0.5, 0.5, 0]], "relaxed_in": "r²SCAN", "starting_structure": "a calculated one from the Alexandria database"}, "values": {"plasma_frequency_eV": 3.32, "rms_fermi_velocity_1e5_m_per_s": 4.52, "resistivity_times_mean_free_path_1e-16_ohm_m2": 21.1, "lowest_plasma_frequency_eV": 2.47, "highest_plasma_frequency_eV": 3.68, "resistivity_times_mean_free_path_along_best_axis_1e-16_ohm_m2": 17.1, "resistivity_times_mean_free_path_along_worst_axis_1e-16_ohm_m2": 36.5}, "ground_state": {"method": "r²SCAN", "program": "dft", "energy_above_hull_meV_per_atom": 5, "magnetic_order": "none"}, "notes_on_the_results": {"notes": ["The plasma frequency is 3.68 eV along b, 3.64 along a and 2.47 normal to the ab plane, with a root mean square of 3.32. On their own k-mesh, these sums have 0.47 states per eV and atom at the Fermi level.", "The resistivity times λ is 17.1 × 10⁻¹⁶ Ω m² along b, 17.7 along a and 36.5 normal to the ab plane, with a harmonic mean of 21.1."]}, "run_times": {"this_property": ["r²SCAN single point with band energies, 7 runs (8 atoms, 240 k-points): from 10 s (bands at 113 k-points) to 38 s (bands at 2,322 k-points) on 16 vCPUs (AMD EPYC), summing to 2.0 min.", "BoltzTraP2, band interpolation and Boltzmann transport, 4 runs (8 atoms, 4 bands): from 3 s (113 irreducible k-points) to 22 s (2,322 irreducible k-points) on 4 vCPUs (AMD EPYC), summing to 34 s.", "Together these used 34 vCPU-minutes."]}}